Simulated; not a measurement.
{"property": "capture of carriers at a defect's level", "host": "zinc-blende CdTe", "formula": "CdTe", "space_group": "F-43m", "defect": "Ru on a site of Cd", "symbol": "Ru_Cd", "level": "(+1/0)", "method": "Every value is calculated by DFT, and not measured, in our plane-wave PAW DFT code. Each is under its method's name: the screened hybrid HSE06; DD-r²SCAN, which is r²SCAN with a share of 1/ε∞ = 0.133 of unscreened exact exchange; the middle-range hybrid HISS; or plain r²SCAN, whose gap is too narrow. The cell has 216 sites, on r²SCAN's lattice, with one mean-value k-point and smooth cutoffs centred on 360 eV (HSE06 and HISS) and 540 eV (DD-r²SCAN and r²SCAN). The defect's runs and the band edges take large frozen cores for Cd and Te. Each charge's start came from a search of many sites, shapes and spins in r²SCAN and HSE06. HSE06 relaxed those starts. To find two states that a downhill path joins, one charge's structure is then given the other charge and relaxed. Each method relaxed both states at those spins, and followed each along the line through the minima, with closed shells kept unpolarised. Lower electronic states were searched for at both minima's structures, and not at the other points. The points take a looser SCF tolerance than the default, which moved a test's energy by under 0.2 meV. Where the carrier leaves its orbital on the defect, the difference of the two curves is extended as a straight line. Levels have Kumagai and Oba's correction (Phys. Rev. B 89, 195205), and count from that method's own band edges. The ions beyond the cell are added, as a second vibration that a point charge displaces, to the relaxation energies, Huang–Rhys factors, light, barriers and cross-sections. Cross-sections follow Alkauskas, Yan and Van de Walle (Phys. Rev. B 90, 075202), on each method's anharmonic curves. All take HSE06's electron–phonon coupling with the bands within 26 meV of the edge, uncorrected for the cell's charge, and a point charge's Sommerfeld factor at HSE06's harmonic mean mass. That analysis is by our own code. There is no spin–orbit coupling, dispersion term, vibrational entropy or narrowing of the gap by vibrations.", "lab_check": {"result": "This kind missed most of the marks that were set before it was compared with measurements. Only its levels passed. The figures are HSE06's, mostly for Si, Ge and GaN, and no gate oxide or silicon nitride was checked.", "levels": "Passed in HSE06 and DD-r²SCAN, and missed in the other two. 55 of 57 were found, and missed by 0.13 eV on average (10% of the gap), and by up to 0.67. DD-r²SCAN's missed by 0.13, HISS's by 0.18 and r²SCAN's by 0.28. Differences within a host missed by 0.14 eV, which is 90% of their mean size, though those over 0.2 eV had the right sign in 93% of pairs. The only three in oxides (Ga₂O₃ and ZnO) were all about 0.4 eV too shallow (34 to 71% of their depth). HSE06's gaps of GaN and AlN are 8% too narrow, and the other hybrids' 5 to 16% too wide. Oxides' gaps may be further off.", "relaxation_energies": "Missed. 20 were too large by 0.17 eV on average (53% of the measured mean), as an offset and not a factor, and the other hybrids' were larger still. In GaN about 0.07 eV of that comes from how the measured ones are defined. Changes within a host were good to 28%, and those over 0.1 eV had the right sign in 96% of pairs. Ten phonon energies were 37% too low, largely as they leave out the ions beyond the cell.", "light": "Missed. All 16 energies were too low, by 0.45 eV on average (17%; DD-r²SCAN's missed by 12% and HISS's by 11%) and by up to 1.3 in ZnO, though changes over 0.2 eV within a host all had the right sign. Ten widths in GaN were within 11% on average, but their order was unreliable.", "cross_sections": "Missed badly. 30 of 44 got a value. The 16 that release under three times their relaxation energy were off by a median factor of 10, and by up to 10⁵. The other 14 were off by a median factor of about 6,000, and by up to 10¹⁰ or more, nearly all too low, as were all 7 at attractive centres.", "barriers": "Missed. The cross-sections' own had a value for only 11, which missed by 0.02 eV on average, or as much as their size. Of the 16 classical barriers on the curves, 8 were under 0.1 eV, and the rest were 0.12 to 2.3 eV. So a high barrier or a small cross-section here doesn't show that the real capture is slow."}, "known_error": "A random sample, of 69 levels of 25 defects, was repeated in HSE06 in a cell about twice as large, at one k-point. In gaps over 2 eV the levels moved by 0.3% of the gap on average, the relaxation energies by 1.5% of their mean and the barriers by 5% of theirs. In narrower gaps those were 1.3%, 7% and 27%, the last mostly in a few cases. Cross-sections typically moved under twofold, but at worst by over 10⁵ (in Ge). By the later, fuller set of those repeats, about one in nine distances between the minima, and one in seven Huang–Rhys factors, moved by 10% or more. Searching 26 crossings in all coordinates changed their barriers by about 20% of their mean, and lowered 5 by over 0.1 eV. In a small cell, VASP's HSE06 repeated 172 sums of the two relaxation energies to 0.3% of their mean in the wider gaps, and to 0.5% in the narrower. In one more it ended in another electronic state, and was 55% higher. A barrier that rests on an extended curve is rough. Searching 47 defects again, with three times the random moves, found a state that was over 0.1 eV lower at 5 of their 154 stable charges (3%), all in oxides.", "definitions": "Q is the mass-weighted distance along the straight line from the higher charge's minimum (x = 0) to the lower's (x = 1). A charge's relaxation energy is its energy at the other's structure above its own minimum. Its phonon energy is from the cell's curvature along Q about that minimum, and its Huang–Rhys factor counts the phonons in its relaxation. A barrier on the curves is the least classical energy at which the two states meet, with the carrier at its band's edge. Tunnelling or a crossing off the line can make a real activation energy far lower, and a repulsive centre's field adds to it. Marcus's is (released − λ)²/4λ, for the mean relaxation energy λ, where the two are within twofold. A capture is inverted if it releases more than the final charge's relaxation energy. Light's energies are vertical ones, between the level and that band's edge. They're given where they lie in the gap and both charges keep the carrier on the defect, and don't show that it glows. A width is at half height, for a Gaussian. It takes one vibration along the line for all those in the cell, and so is narrower than they would give wherever soft and stiff ones both take part. A cross-section is for direct capture by many phonons alone, into one final structure, and is the coefficient over √(3kT/m), with the density-of-states mass. It leaves out capture through excited or hydrogen-like states, other vibrations, Auger capture and light, so a real one can be far larger. The carrier is taken to be in its band, though many oxides trap holes by themselves. A host's atom between the sites, with an empty site beside it, has sometimes just swung aside by about 1 Å, with its bonds whole. A small v is a vacancy.", "notes_with_values_in_HSE06_unless_they_name_another_method": ["Some of these results are doubtful; see the notes after them."], "band_gap_eV": {"HSE06": 1.51, "DD-r²SCAN": 1.8, "HISS": 1.85, "r²SCAN": 1.17}, "level_above_valence_band_eV": {"HSE06": 0.57, "DD-r²SCAN": 0.67, "HISS": 0.45, "r²SCAN": 0.51}, "distance_between_the_minima_u½Å": {"HSE06": 5.59, "DD-r²SCAN": 8.28, "HISS": 6.2, "r²SCAN": 7.7}, "longest_move_of_an_atom_Å": {"HSE06": 0.22, "DD-r²SCAN": 0.23, "HISS": 0.24, "r²SCAN": 0.21}, "part_of_each_relaxation_energy_from_ions_beyond_the_cell_eV": 0.04, "states": [{"charge": 1, "net_spin_μB": 1, "structure_in_HSE06": "One Ru lies on a 4-fold site of Cd, with 4 Te at 2.58 to 2.61 Å.", "relaxation_energy_eV": {"HSE06": 0.28, "DD-r²SCAN": 0.29, "HISS": 0.34, "r²SCAN": 0.23}, "phonon_energy_meV": {"HSE06": 8, "DD-r²SCAN": 6, "HISS": 8, "r²SCAN": 6}, "Huang_Rhys_factor": {"HSE06": 32.0, "DD-r²SCAN": 44.0, "HISS": 38.0, "r²SCAN": 35.0}}, {"charge": 0, "net_spin_μB": 2, "structure_in_HSE06": "One Ru lies on a 4-fold site of Cd, with 4 Te at 2.60 to 2.69 Å.", "relaxation_energy_eV": {"HSE06": 0.29, "DD-r²SCAN": 0.29, "HISS": 0.35, "r²SCAN": 0.23}, "phonon_energy_meV": {"HSE06": 8, "DD-r²SCAN": 6, "HISS": 8, "r²SCAN": 6}, "Huang_Rhys_factor": {"HSE06": 32.0, "DD-r²SCAN": 40.0, "HISS": 39.0, "r²SCAN": 34.0}}], "electron_capture": {"reaction": "Ru_Cd(+1) + e⁻ → Ru_Cd(0)", "centre": "attractive", "energy_released_eV": {"HSE06": 0.94, "DD-r²SCAN": 1.13, "HISS": 1.39, "r²SCAN": 0.66}, "barrier_rests_on_an_extended_curve_in": "HSE06, DD-r²SCAN, HISS and r²SCAN", "barrier_on_the_curves_eV": {"HSE06": 0.44, "DD-r²SCAN": 1.02, "HISS": 1.09, "r²SCAN": 0.23}, "Marcus's_barrier_eV": {"HSE06": 0.38, "DD-r²SCAN": 0.6, "HISS": 0.81, "r²SCAN": 0.2}, "emitted_light_eV": {"HSE06": 0.65, "DD-r²SCAN": 0.84, "HISS": 1.05, "r²SCAN": 0.43}, "its_width_at_0_K_eV": {"HSE06": 0.12, "DD-r²SCAN": 0.1, "HISS": 0.12}, "absorbed_light_that_frees_the_carrier_eV": {"HSE06": 1.22, "DD-r²SCAN": 1.42, "HISS": 1.73, "r²SCAN": 0.89}, "doubts_on_the_cross_section": "In HSE06 the capture releases over three times its relaxation energy, where one vibration gives far too little, and other routes usually take over. The coupling is that of one of several orbitals of nearly the same energy, so the carrier's own may differ. An attractive centre often captures much faster through its hydrogen-like states.", "direct_multiphonon_cross_section_at_300_K_cm²": {"HSE06": 4.5e-22, "DD-r²SCAN": "under 1e-24", "HISS": "under 1e-24", "r²SCAN": 1.1e-18}, "in_HSE06": {"coupling_eV_per_u½Å": 0.0009, "coupling_taken_at": "Ru_Cd(0)", "Sommerfeld_factor_at_300_K": 4.8, "coefficient_at_300_K_cm³_per_s": 1.7e-14, "cross_section_cm²": {"150 K": "under 1e-24", "450 K": 3.5e-20}, "its_activation_energy_near_300_K_eV": 0.32}}, "hole_capture": {"reaction": "Ru_Cd(0) + h⁺ → Ru_Cd(+1)", "centre": "neutral", "energy_released_eV": {"HSE06": 0.57, "DD-r²SCAN": 0.67, "HISS": 0.45, "r²SCAN": 0.51}, "barrier_rests_on_an_extended_curve_in": "HSE06, DD-r²SCAN, HISS and r²SCAN", "barrier_on_the_curves_eV": {"HSE06": 0.1, "DD-r²SCAN": 0.19, "HISS": 0.01, "r²SCAN": 0.13}, "Marcus's_barrier_eV": {"HSE06": 0.07, "DD-r²SCAN": 0.13, "HISS": 0.01, "r²SCAN": 0.09}, "emitted_light_eV": {"HSE06": 0.29, "DD-r²SCAN": 0.38, "HISS": 0.12, "r²SCAN": 0.29}, "its_width_at_0_K_eV": {"HSE06": 0.11, "DD-r²SCAN": 0.1, "r²SCAN": 0.09}, "absorbed_light_that_frees_the_carrier_eV": {"HSE06": 0.86, "DD-r²SCAN": 0.96, "HISS": 0.8, "r²SCAN": 0.74}, "doubts_on_the_cross_section": "The coupling is that of one of several orbitals of nearly the same energy, so the carrier's own may differ.", "direct_multiphonon_cross_section_at_300_K_cm²": {"HSE06": 9.3e-16, "DD-r²SCAN": 7.3e-17, "HISS": 1.4e-14, "r²SCAN": 5.9e-16}, "its_range_among_the_hybrids_in_decades": 2.3, "in_HSE06": {"coupling_eV_per_u½Å": 0.0047, "coupling_taken_at": "Ru_Cd(+1)", "Sommerfeld_factor_at_300_K": 1.0, "coefficient_at_300_K_cm³_per_s": 1.2e-08, "cross_section_cm²": {"150 K": 9.4e-17, "450 K": 2e-15}, "its_activation_energy_near_300_K_eV": 0.06}}, "agreement_between_methods": {"the_level_lies": {"in the gap's lower half": "HSE06, DD-r²SCAN, HISS and r²SCAN"}, "the_lower_barrier_on_the_curves_is": {"the hole's": "HSE06, DD-r²SCAN, HISS and r²SCAN"}, "the_electron's_capture_is": {"inverted": "HSE06, DD-r²SCAN, HISS and r²SCAN"}, "the_hole's_capture_is": {"inverted": "HSE06, DD-r²SCAN, HISS and r²SCAN"}, "range_of_λ_among_the_hybrids_as_percent_of_its_mean": 18}, "atoms_in_HSE06": {"orbital_that_takes_the_carrier": "By Löwdin's projections at x = 0.5 and one k-point, which can make like atoms differ, it has 45% on Ru1 (mostly d), 20% on Te2 (mostly p), 10% on Te3 (mostly p) and 6% on Te4 (mostly p), and 3% on the half of the atoms that is furthest from the defect.", "bonds_and_near_distances_that_change_most_Å_from_+1_to_0": ["Cd3–Te2 2.932 → 2.843", "Te2–Ru1 2.580 → 2.666", "Cd4–Te2 2.925 → 2.843", "Cd1–Te3 2.924 → 2.843", "Te4–Ru1 2.613 → 2.689", "Cd2–Te4 2.915 → 2.839"], "columns": "atom | place at x = 0, in Å from the defect's middle | move to x = 1, in Å | moments at x = 0 and 1, in μB | Bader charges likewise", "nearest_atoms": ["Ru1 | 0.00 0.00 0.00 | 0.06 0.04 0.09 | 0.74 1.56 | 0.18 0.22", "Te1 | -1.44 -1.46 1.57 | 0.01 -0.02 0.03 | 0.01 -0.01 | -0.40 -0.42", "Te2 | 1.46 1.43 1.57 | 0.05 0.09 0.19 | 0.01 0.08 | -0.40 -0.53", "Te3 | 1.60 -1.60 -1.28 | -0.09 -0.04 -0.11 | 0.05 0.08 | -0.47 -0.53", "Te4 | -1.60 1.60 -1.31 | 0.00 -0.06 -0.10 | 0.07 0.10 | -0.50 -0.55", "Cd1 | 0.00 -3.25 -3.09 | 0.00 -0.03 -0.06 | 0.00 0.02 | 0.62 0.62", "Cd2 | -3.26 0.00 -3.10 | 0.00 0.02 -0.04 | 0.00 0.02 | 0.62 0.62", "Cd3 | -0.05 3.23 3.34 | 0.05 0.05 0.07 | 0.01 0.02 | 0.62 0.62", "Cd4 | 3.24 -0.06 3.35 | 0.02 0.06 0.06 | 0.01 0.02 | 0.62 0.62", "Cd5 | -3.35 3.34 0.18 | 0.09 -0.08 -0.07 | 0.02 0.02 | 0.62 0.62"]}, "curves_in_HSE06": {"columns": "x | Q in u½Å | the cell's energy in eV above its own minimum, of Ru_Cd(+1) | of Ru_Cd(0). Brackets mark a point that the curve leaves out, as one charge's electrons are changing their state there or before it, and a dash one that wasn't obtained.", "points": ["-3.28 | -18.33 | 2.596 | –", "-2.40 | -13.43 | 1.398 | –", "-1.57 | -8.79 | 0.600 | –", "-0.76 | -4.27 | 0.141 | (0.583)", "0.00 | 0.00 | 0.000 | 0.251", "0.25 | 1.40 | 0.016 | 0.144", "0.50 | 2.80 | 0.061 | 0.064", "0.75 | 4.20 | 0.137 | 0.016", "1.00 | 5.59 | 0.239 | 0.000", "1.74 | 9.72 | (0.568) | 0.142", "2.52 | 14.07 | – | 0.601", "3.31 | 18.52 | – | 1.399", "4.15 | 23.22 | – | 2.594"]}, "repeats": {"HSE06_in_64_sites_at_one_k_point": {"level_above_valence_band_eV": 0.59, "distance_u½Å": 4.43, "relaxation_energies_eV": [0.27, 0.28], "barriers_eV": {"hole": 0.11}, "sum_of_that_cell's_own_two_relaxation_energies_at_those_structures_eV": {"HSE06 in our DFT code": 0.419, "HSE06 in VASP 6.6.1, at 600 eV": 0.42, "the RPA on HSE06's orbitals, in our DFT code, for which one k-point is rough, above all in a narrow gap": "no result"}}, "HSE06_in_304_sites_at_one_k_point": {"level_above_valence_band_eV": 0.56, "distance_u½Å": 5.96, "relaxation_energies_eV": [0.28, 0.29], "barriers_eV": {"hole": 0.07}}}, "host_crystal": {"primitive_cell_Å": ["3.2787 -3.2787 0.0000", "-3.2787 0.0000 -3.2787", "3.2787 3.2787 0.0000"], "supercell_matrix": [[-3, -6, -3], [-3, 0, 3], [-3, 0, -3]], "nearest_image_Å": 19.7, "means_over_directions_in_r²SCAN": {"optical_permittivity": 7.52, "static_permittivity": 10.7, "mean_longitudinal_optical_phonon_meV": 20}, "masses_of_one_band_and_valley_in_HSE06": {"electron": {"density_of_states": 0.097, "harmonic_mean": 0.097}, "hole": {"density_of_states": 0.79, "harmonic_mean": 0.22}}}, "notes_on_the_results": {"notes_with_values_in_HSE06_unless_they_name_another_method": ["At the other charge's structure Ru_Cd(+1) has a lower electronic state than the one whose values are given: by 0.08 eV in HISS (net spin 3 μB).", "This Ru_Cd(0) lies 0.15 eV above the lowest that was found at that charge, which has a net spin of 4 μB against this one's 2. The level between the two charges' lowest states is at 0.42 eV from the valence band's edge.", "At its own structure Ru_Cd(0) has a lower electronic state than the one whose values are given: by 0.06 eV in DD-r²SCAN (net spin 4 μB) and 0.20 eV in HISS (net spin 4 μB).", "At the other charge's structure Ru_Cd(0) has a lower electronic state than the one whose values are given: by 0.09 eV in HISS (net spin 4 μB).", "One carrier changes the net spin by only 1 μB, so no single capture joins the two charges' lowest states.", "In r²SCAN the carrier changes its orbital on the defect between the minima. The curves keep to one orbital, so barriers beyond that change are less sure."]}, "run_times": ["HSE06 relaxation and search for lower electronic states in our DFT code, 4 runs (216 atoms): 145 to 211 s each on one H100.", "HSE06 in our DFT code: both charges' relaxations, the points of both curves, and the searches for lower electronic states, 3 runs (64 to 304 atoms): 150 to 2,308 s each on one H100.", "HSE06 relaxation of the perfect supercell, and band edges in the primitive cell, in our DFT code, 3 runs (64 to 304 atoms): 21 to 24 s each on one H100.", "HSE06 electron–phonon couplings with the band edges in our DFT code, 2 runs (216 to 304 atoms): 639 to 1,439 s each on one H100.", "DD-r²SCAN in our DFT code: both charges' relaxations, the points of both curves, and the searches for lower electronic states (216 atoms): 2,941 s on one H100.", "DD-r²SCAN relaxation of the perfect supercell, and band edges in the primitive cell, in our DFT code (216 atoms): 25 s on one H100.", "HISS in our DFT code: both charges' relaxations, the points of both curves, and the searches for lower electronic states (216 atoms): 1,715 s on one H100.", "HISS relaxation of the perfect supercell, and band edges in the primitive cell, in our DFT code (216 atoms): 56 s on one H100.", "r²SCAN in our DFT code: both charges' relaxations, the points of both curves, and the searches for lower electronic states (216 atoms): 11,662 s on 32 vCPUs (AMD EPYC).", "r²SCAN relaxation of the perfect supercell, and band edges in the primitive cell, in our DFT code (216 atoms): 107 s on 32 vCPUs (Intel Xeon)."]}